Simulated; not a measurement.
{"step": "CCHCHC(C)C* → CCHCHCC* + C*", "face": "Ru(0001)", "about": "Part of a network of reactions for the thermal atomic layer deposition of Ru on itself. The slab was cut from the crystal at rev-vdW-DF2's lattice (a = 2.711, c = 4.276 Å), and is 6.4 Å thick, with its lowest 50% of atoms held. In rev-vdW-DF2's tests of this slab with Cl, CO and an adatom, a finer k-mesh than the energies' moved an energy of adsorption by up to 0.01 eV (0.5%), a wider cell (where the site was the same) by 0.01 eV (0.6%), and more held layers by 0.07 eV (3.3%), where the percentages are of those energies' mean size.", "method": "Plane-wave PAW DFT in our DFT code. rev-vdW-DF2 made the structures and vibrations, from starts that learned potentials proposed, and r²SCAN+rVV10, optB88-vdW and RPBE are single points on those structures. optB88-vdW is close kin to rev-vdW-DF2, so their agreement shows little, and RPBE has no dispersion, so it binds large fragments too weakly. A star marks what is adsorbed. Each fragment is alone in its cell on a clean face, where a film that grows is crowded and rough. Energies are electronic, with no zero-point energy unless they say so. The slab is Ru64, with its lowest 32 atoms held, in a cell of 1.02 nm² by 22.5 Å, with a dipole correction. Its k-mesh is 2×2 shifted for structures and 3×3 shifted for energies, which are extrapolated from a Gaussian smearing of 0.2 eV. Each energy had a search for lower electronic states. rev-vdW-DF2's also tested for a magnet, and the other methods have spin only where it found one. Wavenumbers are with the slab held still, so by the reduced mass the stretch of a bond to one of its atoms is too low, by up to about half where that atom is much the lighter. Reactants and products are each at their lowest found, and apart, from runs that aren't among those timed here. Atoms count as bonded within 1.22 times the sum of their covalent radii plus 0.1 Å, and hollows of different stacking aren't told apart.", "search": "The learned potential PET-MAD began 18 scans and 40 guesses with the bonds half made, and refined the lowest, which it also tried at 24 other places. Another learned potential climbed from 32 copies of the lowest tops. DFT tried 3 of the lowest paths, and a lower one may exist. Moves between sites and conformers are taken to be faster than the step. One calculator jumped between all these structures, which is the likely cause of any warning on its trajectory's energy.", "known_errors": ["Against 15 barriers of small molecules on Ru, Rh, Ir and NiAl, derived from measurements (three are those of functionals that match molecular beams, one of them RPBE), the mean absolute error was 0.41 eV (46% of the mean size) in rev-vdW-DF2, 0.50 (55%) in r²SCAN+rVV10, 0.35 (39%) in optB88-vdW and 0.16 (18%) in RPBE. On average rev-vdW-DF2 put the 7 from the gas 0.56 eV (77%) too low, the 5 splittings on the surface 0.29 eV (31%) too low and the 3 recombinations 0.28 eV (22%) too high. In rev-vdW-DF2, 29 differences between them of over 0.2 eV (0.87 on average) were 58% off, and 86% had the right sign. So rev-vdW-DF2 missed our pass mark (0.2 eV and 25%, with differences under 50% off and 85% right in sign). RPBE met it. Trends between faces are barely tested. No measured case had a halogen, a precursor or a large ligand, or was on Mo or a silicide.", "A random 162 steps were searched again on PET-MAD alone, about three times as hard and from another seed. In rev-vdW-DF2 its top was over 0.1 eV lower (about 14% of a typical barrier) in 24, and that much higher in 11. Only 10 of the lower ones were converged saddles that lead to the products, and those were at most 0.5 eV lower.", "As a test of the program alone, VASP made r²SCAN+rVV10 single points on the same structures for 1099 steps of smaller fragments without spin. Its barriers differed from our DFT code's by a mean 0.004 eV (0.6% of their mean size), and by at most 0.03."], "outcome": "The top is a saddle that was converged on DFT's forces, with a negative curvature along its mode. DFT relaxations from its two sides gave the structures before and after it. Those could stop at 0.05 eV/Å, so either may be a shelf and no true minimum.", "top_above_the_reactants_eV": {"rev-vdW-DF2": 0.94, "r²SCAN+rVV10": 0.95, "optB88-vdW": 0.9, "RPBE": 0.97, "range": "0.07 eV, 7% of their mean size (0.05 eV without RPBE)"}, "reaction_energy_eV": {"rev-vdW-DF2": -0.21, "r²SCAN+rVV10": -0.36, "optB88-vdW": -0.24, "RPBE": -0.24, "range": "0.15 eV, 57% of their mean size (0.15 eV without RPBE)", "signs": "agree"}, "rates": {"about": "By transition-state theory, at kT/h over the highest in free energy of the top and the two sides, with no tunnelling, diffusion or count of equivalent paths. Where two fragments meet, a constant is per site, and is to be multiplied by both coverages. The adsorbate's atoms vibrate harmonically on a rigid slab, with imaginary modes and those under 50 cm⁻¹ raised to that, which understates the entropy of what is loosely bound.", "°C": [200, 300, 400], "forward": {"rev-vdW-DF2_zero_point_change_to_the_top_eV": -0.07, "rev-vdW-DF2_prefactor_over_the_top_at_300_°C_per_s": "1.6e+13", "log10_rate_constant_per_s": {"rev-vdW-DF2": [3.9, 5.6, 6.8], "r²SCAN+rVV10": [3.8, 5.5, 6.7], "optB88-vdW": [4.3, 5.9, 7.1], "RPBE": [3.5, 5.3, 6.5], "range": [0.8, 0.6, 0.6], "range_without_RPBE": [0.5, 0.4, 0.4]}}, "backward": {"rev-vdW-DF2_zero_point_change_to_the_top_eV": -0.03, "rev-vdW-DF2_prefactor_over_the_top_at_300_°C_per_s": "5.6e+12", "log10_rate_constant_per_s": {"rev-vdW-DF2": [0.9, 3.0, 4.4], "r²SCAN+rVV10": [-0.9, 1.5, 3.2], "optB88-vdW": [0.9, 3.0, 4.5], "RPBE": [0.1, 2.4, 3.9], "range": [1.8, 1.5, 1.3], "range_without_RPBE": [1.8, 1.5, 1.3]}}}, "in_rev-vdW-DF2": {"apart": {"CCHCHC(C)C*": "C to 3 Ru (×3); C to 1 Ru (×2)", "C*": "C to 3 Ru", "CCHCHCC*": "C to 3 Ru (×2); C to 2 Ru; C to 1 Ru (×2)"}, "along_the_path": {"before": {"eV_against_the_top_on_the_structures_mesh": -0.92, "parting_C6–C8_Å": 1.51, "bonded": "C to 3 Ru (×3); C to 1 Ru (×2)"}, "top": {"eV_against_the_top_on_the_structures_mesh": 0.0, "parting_C6–C8_Å": 2.32, "bonded": "C to 3 Ru (×3); C to 1 Ru (×2)"}, "after": {"eV_against_the_top_on_the_structures_mesh": -0.54, "parting_C6–C8_Å": 3.08, "bonded": "C to 3 Ru (×3); C to 1 Ru; C to 2 Ru"}}, "at_the_top": {"bonds_to_the_slab_Å": {"C1–Ru(s)": [1.98, 2.02, 2.11], "C2–Ru(s)": [2.25], "C6–Ru(s)": [2.13], "C7–Ru(s)": [1.98, 2.06, 2.19], "C8–Ru(s)": [1.92, 1.93, 2.02]}, "own_bonds_Å": {"C1–C2": 1.43, "C2–H3": 1.09, "C2–C4": 1.44, "C4–H5": 1.09, "C4–C6": 1.41, "C6–C7": 1.36}, "bader_charge_e": -1.54, "bader_charges_e": {"C1": -0.48, "C2": -0.07, "H3": 0.07, "C4": -0.01, "H5": 0.08, "C6": -0.16, "C7": -0.41, "C8": -0.56}, "work_function_eV": {"clean": 5.3, "with_it": 5.02}, "d_band_centre_of_the_bonded_atoms_when_clean_eV": -1.46, "largest_move_of_a_slab_atom_Å": 0.14, "wavenumbers_cm-1": "182i 191 239 294 362 381 417 454 471 501 508 528 557 716 768 835 962 1074 1157 1288 1322 1431 3043 3057", "structure_Å": "C1 0.00 0.00 1.31; C2 -1.00 -0.43 2.24; H3 -0.88 -1.35 2.82; C4 -2.19 0.36 2.42; H5 -3.04 -0.10 2.92; C6 -2.24 1.72 2.08; C7 -1.39 2.53 1.38; C8 -4.25 2.42 1.15; Ru(s) -1.51 -0.81 0.08; Ru(s) 1.33 -0.80 0.08; Ru(s) -0.03 1.63 0.12; Ru(s) -2.81 1.56 0.03; Ru(s) -1.41 4.01 0.07; Ru(s) -5.58 1.53 0.08; Ru(s) -4.15 4.03 0.08"}}, "run_times": ["a search for a fragment's poses with the learned potential PET-MAD (72 atoms): 480 s on 16 vCPUs (AMD EPYC).", "a search for a step's saddles with the learned potential PET-MAD (72 atoms): 709 s on 16 vCPUs (AMD EPYC).", "rev-vdW-DF2 search for a saddle and its ends in our DFT code, with the learned potential PET-MAD choosing the steps, 2 runs (72 atoms): 453 to 661 s each on 16 vCPUs (AMD EPYC).", "rev-vdW-DF2 relaxation of a slab in our DFT code (64 atoms): 29 s on 16 vCPUs (AMD EPYC).", "rev-vdW-DF2 single point on a slab in our DFT code, with a search for lower electronic states, 3 runs (64 to 72 atoms): 16 to 386 s each on 16 vCPUs (AMD EPYC).", "r²SCAN+rVV10 single point on a slab in our DFT code, with a search for lower electronic states, 2 runs (64 to 72 atoms): 130 to 194 s each on 16 vCPUs (AMD EPYC).", "optB88-vdW single point on a slab in our DFT code, with a search for lower electronic states, 2 runs (64 to 72 atoms): 32 to 76 s each on 16 vCPUs (AMD EPYC).", "RPBE single point on a slab in our DFT code, with a search for lower electronic states, 2 runs (64 to 72 atoms): 24 to 41 s each on 16 vCPUs (AMD EPYC).", "searches for saddles and their ends with a learned potential, and not DFT (72 atoms): 13 s on one shared H100.", "rev-vdW-DF2 force constants of an adsorbate by finite differences in our DFT code, 2 runs (72 atoms): 389 to 392 s each on 16 vCPUs (AMD EPYC)."]}